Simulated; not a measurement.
{"formula": "Cr3Ir", "space_group": "Pm-3n", "property": "the elastic constants, and the bulk, shear and Young's moduli, in a hybrid", "method": {"name": "small strains in a hybrid, starting from the crystal as relaxed in B3LYP", "program": "dft", "run_in": "B3LYP", "in_general": "The crystal is strained slightly along each independent direction, in the hybrid that relaxed it and its own magnetic order. Each cell's atoms are relaxed on a coarse k-mesh, and r²SCAN's change of stress on a fine one corrects for that, except in a magnetic or correlated insulator, or where a strain nearly closes r²SCAN's gap. The moduli are Hill's means at 0 K. The DFT code relaxes the crystal and each strained cell's atoms, and gives the stresses. Our own scripts combine them and fit the constants.", "caveats": ["Those differ slightly, which adds to the error of any difference between the runs, and can by itself fail a check."]}, "caution": "Some of these results are doubtful; see the notes after them.", "structure": {"cell": {"a": 4.901}, "sites": [["Cr", "6c", 0.25, 0, 0.5], ["Ir", "2a", 0, 0, 0]], "relaxed_in": "B3LYP", "starting_structure": "a measured one from the Crystallography Open Database"}, "values": {"bulk_modulus_in_GPa": null, "shear_modulus_in_GPa": null, "Young's_modulus_in_GPa": null}, "notes_on_the_results": {"notes": ["There are no reliable elastic constants in B3LYP. A strained cell lies 3.5 meV per atom lower than it would if its stress were linear in the strain, so the stresses give no reliable elastic constants. That can happen where a strain lets an open shell's orbitals or spins settle into another state, or where the crystal is near an instability.", "A linear fit to the stresses all the same gives, in GPa, C₁₁ = 180, C₁₂ = 72.1, C₄₄ = 46.2 (atoms relaxed under strains of about 2%, averaged over magnetic domains). Hill's mean of those gives a bulk modulus of 108 GPa and a shear modulus of 49.1 GPa. These numbers may be far off, and don't count as results."]}, "run_times": {"this_calculation": ["r²SCAN relaxation in a fixed cell for the elastic constants, 5 runs (8 atoms, 14×14×14 k-mesh, spin-polarised): from 2.4 min (3 steps) to 12 min (6 steps) on 16 vCPUs (AMD EPYC), summing to 45 min.", "B3LYP relaxation in a fixed cell for the elastic constants, 5 runs (8 atoms, 54 k-points, spin-polarised): from 3.0 min (4 steps) to 13 min (8 steps) on 16 vCPUs, summing to 49 min.", "r²SCAN single point for the elastic constants, 9 runs (8 atoms, spin-polarised): from 8 s (54 k-points) to 14 s (108 k-points) on 4 vCPUs, summing to 1.7 min.", "r²SCAN single point for the elastic constants, 5 runs (8 atoms, 14×14×14 k-mesh, spin-polarised): 60 s to 2.9 min each on 16 vCPUs (AMD EPYC), summing to 11 min.", "B3LYP single point for the elastic constants, 4 runs (8 atoms, 108 k-points, spin-polarised): 3.3 to 6.2 min each on 16 vCPUs (AMD EPYC), summing to 17 min.", "Together these used 33 vCPU-hours."]}}